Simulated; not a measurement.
{"formula": "C8H14CdCl2N6O2", "space_group": "P-1", "property": "refractive index and optical absorption", "method": {"name": "r²SCAN+rVV10 by independent particles, moved to HSE06's gap, without excitons, local fields, phonons or spin–orbit coupling", "program": "dft", "known_error": "In our tests on three crystals of molecules or rare-gas atoms the refractive index was 6 to 9% too high, partly because their relaxed cells are denser than the measured ones."}, "notes": ["Local fields, which are strong in a molecule or a molecular ion, would lower the index most along its bonds, and can halve the birefringence, though they hardly changed a carbonate's.", "The onsets rest on HSE06's gap, which is too narrow in such crystals, and leave out excitons, which lower a real edge and so take back much of that error, or reverse it. In our two tests, that gap lay 0.3 and 0.4 eV above the measured edge of absorption.", "Coordinates of k are in the reciprocal axes of the conventional cell.", "The remaining notes are on the crystal's structure and ground state.", "In a crystal of molecules, the gap in r²SCAN+rVV10 was typically 35 to 45% narrower than by G₀W₀ in our tests."], "structure": {"cell": {"a": 7.147, "b": 8.407, "c": 12.171, "alpha": 71.71, "beta": 79.45, "gamma": 73.71}, "sites": [["Cd", "2i", 0.2387, 0.276, 0.2228], ["C", "2i", 0.0406, 0.8131, 0.1656], ["C", "2i", 0.0338, 0.2498, 0.0074], ["C", "2i", 0.2158, 0.3161, 0.52], ["C", "2i", 0.2914, 0.8964, 0.3792], ["C", "2i", 0.2937, 0.1863, 0.8773], ["C", "2i", 0.3553, 0.209, 0.9828], ["C", "2i", 0.4278, 0.0391, 0.6272], ["C", "2i", 0.4337, 0.7318, 0.4364], ["O", "2i", 0.1204, 0.911, 0.3676], ["O", "2i", 0.4767, 0.8097, 0.9971], ["N", "2i", 0.0847, 0.2041, 0.9085], ["N", "2i", 0.1473, 0.7127, 0.9425], ["N", "2i", 0.1915, 0.2518, 0.0548], ["N", "2i", 0.3011, 0.9416, 0.6491], ["N", "2i", 0.387, 0.0264, 0.3407], ["N", "2i", 0.3922, 0.2073, 0.5716], ["H", "2i", 0.0464, 0.7095, 0.2468], ["H", "2i", 0.018, 0.0632, 0.8148], ["H", "2i", 0.1211, 0.2381, 0.5148], ["H", "2i", 0.1359, 0.4044, 0.5715], ["H", "2i", 0.1707, 0.6694, 0.871], ["H", "2i", 0.1889, 0.8083, 0.1226], ["H", "2i", 0.1583, 0.99, 0.6335], ["H", "2i", 0.2659, 0.7153, 0.9762], ["H", "2i", 0.2574, 0.3908, 0.4322], ["H", "2i", 0.3231, 0.2899, 0.8001], ["H", "2i", 0.3462, 0.8136, 0.6893], ["H", "2i", 0.3786, 0.6772, 0.5266], ["H", "2i", 0.3677, 0.0599, 0.8646], ["H", "2i", 0.458, 0.6362, 0.3879], ["Cl", "2i", 0.0974, 0.61, 0.7001], ["Cl", "2i", 0.455, 0.4584, 0.2177]], "relaxed_in": "r²SCAN+rVV10", "starting_structure": "a measured one from the Crystallography Open Database"}, "values": {"refractive_index_at_long_wavelengths": 1.69, "electronic_permittivity": 2.87, "refractive_index_at_589_nm": 1.72, "refractive_index_at_589_nm_by_polarisation": {"at 44° from c": 1.66, "at 30° from b": 1.67, "along a": 1.82}, "birefringence_at_long_wavelengths": 0.149, "birefringence_at_589_nm": 0.161, "abbe_number": 39, "onset_of_direct_absorption_at_1_per_μm_eV": 5.54, "onset_above_band_gap_eV": 0.18, "onset_of_direct_absorption_at_10_per_μm_eV": 5.65, "direct_absorption_at_589_nm_per_μm": 0, "efficiency_of_an_ideal_solar_cell_0.5_μm_thick_by_direct_absorption_percent": 0.0}, "ground_state": {"method": "r²SCAN+rVV10", "program": "dft", "energy_above_hull_meV_per_atom": 132, "magnetic_order": "none"}, "notes_on_the_results": {"notes": ["Every transition is moved up by 1.01 eV, which makes the least direct gap 5.39 eV, as in HSE06. The band gap in HSE06 is 5.36 eV, and without phonons nothing is absorbed between the two.", "The transition across r²SCAN+rVV10's least direct gap, at the zone-boundary point k = (0.5, 0.5, 0), is forbidden or nearly so: its Kane energy 2|p|²/m is under 0.01 eV. The first transition at that point whose mean Kane energy is 1 eV or more lies 1.12 eV higher.", "Some polarisation reaches 1 per μm at 5.51 eV, and at 5.69 eV all of them do, a spread of 0.19 eV. The first polarisation lies at 42° from b and the last at 40° from a, 78° apart.", "Up to 12 eV, the mean ε₂, smoothed by 0.1 eV, has peaks of 1.4 at 5.9 eV, 4.2 at 6.6 eV and 1.8 at 9.1 eV.", "The remaining notes are on the crystal's structure and ground state.", "Its volume ends 7% smaller than in the measured structure from which it began. The calculation leaves out thermal and zero-point expansion."]}, "run_times": {"this_property": ["HSE06 single point with band energies (66 atoms, 12 k-points, bands at 6 k-points): 47 s on 32 vCPUs (Intel Xeon).", "r²SCAN+rVV10 single point with independent-particle optics (66 atoms, 24 k-points, 282 bands, k·p interpolation between the k-points): 43 s on 16 vCPUs (AMD EPYC).", "r²SCAN+rVV10 single point with independent-particle optics (66 atoms, 24 k-points, 1 k-point for the optics, 100 empty bands): 34 s on 16 vCPUs (AMD EPYC).", "Together these used 46 vCPU-minutes."]}}